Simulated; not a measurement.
{"formula": "TaCo9Al2", "space_group": "P4/mmm", "property": "magnetic ground state among collinear orders", "method": {"name": "r²SCAN", "program": "dft", "known_error": "On metals of V to Ni other than oxides and halides in our tests, it told rightly whether a magnet has a net moment or is an antiferromagnet in 82 of 96, made strong magnets' net moments 14% too large on average, and gave moments to 13 of 22 that have no magnetic order. Its competing phases and elements may have used any of our builds. Put on one zero, their energies agreed within 0.13 meV per atom in nine of ten, but about one magnetic run in fifty ended in another state."}, "notes": ["The moments are spins alone, and a site's is that within a sphere whose radius is about 0.4 of its atom's shortest bond.", "A label such as Co1 counts that element's sites, in the structure's order.", "The values with spin–orbit coupling rest on a further run, with no atom moved and the spins started along c. All the others leave it out.", "Moments that are too large can reverse the polarisation's sign, as they do in iron.", "r²SCAN puts the magnetic metals Cr, Fe and Co too low in energy beside many of their compounds, so one that has been made can seem unstable, most of all where that element is among its competing phases.", "In our tests r²SCAN made most magnetic metals' net moments too large, a few by over half. A weak moment can be several times too large, and even a large one may not be real."], "caution": "Some of these results are doubtful; see the notes after them.", "values": {"magnetic_order": "ferromagnetic", "kind_of_order_is_decided_in_this_method": true, "net_moment_μB_per_formula_unit": 13.65, "magnetisation_T": 1.13, "site_moments_μB": {"Ta": -0.22, "Co1": 1.81, "Co2": 1.53, "Co3": 2.1, "Co4": 1.49, "Al": -0.05}, "spin_polarisation_at_fermi_level_percent": -22, "with_spin_orbit": {"sizes_of_spin_moments_μB": {"Ta": 0.22, "Co": {"from": 1.48, "to": 2.1}}, "net_spin_moment_μB_per_formula_unit": 13.56}, "without_it_on_the_same_k_points": {"sizes_of_spin_moments_μB": {"Ta": 0.22, "Co": {"from": 1.48, "to": 2.1}}, "net_spin_moment_μB_per_formula_unit": 13.59}, "list_of_orders": [{"order": "parallel spins (1.0 to 1.6 μB on Co)", "energy_meV_per_magnetic_atom": 0}, {"order": "spins opposed in 1/4 of the Co3–Co4 pairs at 2.47 Å, 1/4 of the Co2–Co3 pairs at 2.50 Å and none of the Co1–Co3 pairs at 3.47 Å (0.7 to 1.7 μB on Co)", "energy_meV_per_magnetic_atom": 43}, {"order": "spins opposed in none of the Co3–Co4 pairs at 2.47 Å, all of the Co2–Co3 pairs at 2.50 Å and none of the Co1–Co3 pairs at 3.47 Å", "energy_meV_per_magnetic_atom": 51}, {"order": "spins opposed in all of the Co3–Co4 pairs at 2.47 Å, none of the Co2–Co3 pairs at 2.50 Å and all of the Co1–Co3 pairs at 3.47 Å (1.0 to 1.7 μB on Co)", "energy_meV_per_magnetic_atom": 56}]}, "structure": {"cell": {"a": 3.998, "c": 8.813}, "sites": [["Ta", "1a", 0, 0, 0], ["Co", "1c", 0.5, 0.5, 0], ["Co", "2e", 0, 0.5, 0.5], ["Co", "2h", 0.5, 0.5, 0.3385], ["Co", "4i", 0, 0.5, 0.1776], ["Al", "2g", 0, 0, 0.34]], "relaxed_in": "r²SCAN", "starting_structure": "a guess, made by putting other elements into another crystal's structure, and relaxing or resizing it with learned potentials"}, "ground_state": {"method": "r²SCAN", "program": "dft", "energy_above_hull_meV_per_atom": 84}, "notes_on_the_results": {"notes": ["By their coarse meshes of k-points, the list's energies can be several meV off.", "The polarisation is averaged over about 0.1 eV, and is negative since it favours the minority spin.", "The crystal's relaxation moved far from the starting structure.", "This is the lowest state found from 27 collinear starts. The list's distances and energies, per Co, are from rougher runs with fewer k-points, on the structure to which parallel spins first relaxed. With the two compared states relaxed and with the full k-points, the best other state lies 61 meV per Co higher. The list leaves out further states, from +56 up.", "The best other state has relaxed into a structure that differs from the ground state's by a strain of up to 2.4% and shifts of up to 0.04 Å. A start with parallel spins that is relaxed from there reaches no clearly lower form."]}}